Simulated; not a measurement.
{"formula": "Cr(SeO3)F", "space_group": "P-1", "property": "lattice thermal conductivity", "of": {"temperature_K": 600}, "method": {"name": "the phonons' Boltzmann equation with three-phonon, four-phonon and isotope scattering but none by spins, and wave-like tunnelling between branches, on forces from r²SCAN+U", "program": "The DFT code, phono3py 4.13 and FourPhonon 1.3, with our own scripts for the force constants", "known_error": "In our test of r²SCAN near 300 K on 44 crystals that are bonded in three dimensions, it lay typically 13% above single crystals' measured values and 50% above polycrystals', and one in ten was off by a factor of 2. None of those was a metal or a magnet, or held hydrogen."}, "notes": ["The crystal is taken as perfectly ordered, and any mixing of its elements on one kind of site, as in a solid solution, would usually lower the conductivity, and greatly if their masses differ widely.", "The conductivity is a mean over directions, for the perfect lattice as it is at 0 K, whether or not that survives to this temperature.", "The force constants were fitted to the forces in 70 randomly displaced supercells, with Born charges found by perturbation theory with PBEsol+U, on the crystal as relaxed in that, with a U of 2.8 eV on Cr.", "The forces are those of the antiferromagnetic state that was calculated, at 0 K. Heat that the spins carry is left out, and so is their scattering of phonons. That scattering would lower the lattice's part, above all where the spins are disordered. In our test at 300 K, MnF₂, MnO and MnTe, and NiO and Fe₂O₃ with a U, came out at 0.7 to 1.4 times their measured conductivities, but Cr₂O₃ at 3.4 times.", "The strongest bonds set the cubic forces' share, which says little of a loosely held atom.", "The carriers' medians are weighted by the heat that each mode carries, and that of the free path needn't be the product of the other two. These medians follow whichever modes still carry the heat, so more scattering can raise them.", "Branches are counted from the lowest at each wavevector.", "The phonons' mesh has 637 wavevectors, and a listed mode's share of the heat is that of all its equivalent wavevectors together. The modes nearest Γ also stand for the longer waves that the mesh misses, so their shares, and those of the lowest frequencies, depend on the mesh.", "Tunnelling between branches is in the conductivity, and is left out of the shares of the heat and of the medians.", "An element's sites are numbered in the order in which the structure lists them.", "The heat capacity and the diffusivity too are the vibrations' alone.", "Wavevectors q are in the reciprocal axes of the conventional cell.", "The remaining notes are on the crystal's structure and ground state.", "In our tests on oxides, the gap in r²SCAN with a U missed measured ones by 0.5 eV on average, and was about as often too wide as too narrow.", "r²SCAN+U can choose the wrong magnetic order, or give one to a crystal that really has none."], "values": {"conductivity_W_per_m_K": 4.2, "conductivity_by_axis_W_per_m_K": {"a": 4.1, "b": 4.4, "c": 4.5}, "principal_conductivities_W_per_m_K": [3.2, 4.5, 5.0], "isotopically_pure_conductivity_W_per_m_K": 4.2, "conductivity_in_100_nm_grains_W_per_m_K": 3.3, "conductivity_by_axis_within_one_100_nm_grain_W_per_m_K": {"a": 3.2, "b": 3.5, "c": 3.5}, "frequency_below_which_heat_is_carried_in_100_nm_grains_cm-1": {"50%": 80, "90%": 316}, "percent_of_heat_by_the_lowest_three_branches_in_100_nm_grains": 67, "lattice_thermal_diffusivity_mm2_per_s": 1.4, "isochoric_heat_capacity_MJ_per_m3_K": 3.11, "heat_carriers": {"median_free_path_nm": 22, "median_speed_km_per_s": 3.1, "median_lifetime_ps": 6.0, "percent_of_heat_capacity_that_carries_half_the_heat": 0.81}, "frequency_below_which_heat_is_carried_cm-1": {"50%": 66, "90%": 271}, "percent_of_heat_by_frequency_cm-1": {"0 to 50": 28, "50 to 100": 44, "100 to 150": 7, "150 to 200": 6, "200 to 250": 3, "250 to 300": 3, "300 to 350": 3, "350 to 400": 1, "over 400": 5}, "percent_of_heat_by_branch": {"1": 29, "2": 29, "3": 17, "4": 2, "5": 1, "6": 1, "7 to 36": 21}, "modes_that_carry_the_most_heat": [{"branch": 2, "at": "q = (0, 0, 1/7)", "equivalent_wavevectors": 2, "frequency_cm-1": 26, "speed_km_per_s": 3.5, "lifetime_ps": 51, "percent_of_heat": 2.8}, {"branch": 2, "at": "q = (0, 1/7, 0)", "equivalent_wavevectors": 2, "frequency_cm-1": 26, "speed_km_per_s": 3.3, "lifetime_ps": 44, "percent_of_heat": 2.1}, {"branch": 1, "at": "q = (1/13, 0, 0)", "equivalent_wavevectors": 2, "frequency_cm-1": 18, "speed_km_per_s": 2.7, "lifetime_ps": 78, "percent_of_heat": 2.1}, {"branch": 1, "at": "q = (0, 0, 1/7)", "equivalent_wavevectors": 2, "frequency_cm-1": 23, "speed_km_per_s": 3.1, "lifetime_ps": 46, "percent_of_heat": 2.0}, {"branch": 2, "at": "q = (1/13, 0, 0)", "equivalent_wavevectors": 2, "frequency_cm-1": 21, "speed_km_per_s": 3.0, "lifetime_ps": 54, "percent_of_heat": 1.8}, {"branch": 1, "at": "q = (1/13, −1/7, 0)", "equivalent_wavevectors": 2, "frequency_cm-1": 31, "speed_km_per_s": 3.3, "lifetime_ps": 34, "percent_of_heat": 1.5}, {"branch": 3, "at": "q = (0, 0, 1/7)", "equivalent_wavevectors": 2, "frequency_cm-1": 49, "speed_km_per_s": 6.0, "lifetime_ps": 9.4, "percent_of_heat": 1.5}, {"branch": 3, "at": "q = (0, 1/7, 0)", "equivalent_wavevectors": 2, "frequency_cm-1": 53, "speed_km_per_s": 6.3, "lifetime_ps": 8.4, "percent_of_heat": 1.5}], "heat_capacity_weighted_anharmonic_linewidth_percent_of_frequency": 3.6, "cubic_forces_at_classical_thermal_displacements_percent_of_harmonic": 22, "four_phonon_percent_of_heat_carrying_phonons_scattering": 15, "tunnelling_percent_of_conductivity": 11}, "structure": {"cell": {"a": 3.886, "b": 6.267, "c": 6.313, "alpha": 101.98, "beta": 89.93, "gamma": 101.75}, "sites": [["Cr", "2i", 0.0721, 0.2163, 0.1795], ["Se", "2i", 0.205, 0.7778, 0.3295], ["O", "2i", 0.0389, 0.1181, 0.8541], ["O", "2i", 0.1214, 0.2691, 0.4952], ["O", "2i", 0.2135, 0.5297, 0.1779], ["F", "2i", 0.4273, 0.7944, 0.8167]], "relaxed_in": "r²SCAN+U (U = 1 eV on Cr)", "starting_structure": "a calculated one from the Open Quantum Materials Database"}, "ground_state": {"method": "r²SCAN+U", "program": "dft", "energy_above_hull_meV_per_atom": 0, "magnetic_order": "antiferromagnetic"}, "notes_on_the_results": {"notes": ["The direction of the lowest principal value lies 33° from the normal to b and c.", "The conductivity would be 17% higher without four-phonon scattering, and unchanged in the relaxation-time approximation.", "Our own correction for the longest sound waves, which phono3py's mesh samples poorly, gives 13% of the conductivity.", "The grains' walls are taken to scatter every phonon. The conductivity in grains includes 0.47 W/(m K) of tunnelling, which was calculated again with the walls' scattering added to the modes' widths. The values by axis within one grain include tunnelling.", "Tunnelling isn't calculated again for the mean values without four-phonon scattering and with one isotope of each element, but is held at 0.47 W/(m K).", "By the fitted force constants, the lowest optical mode at Γ is 110 cm⁻¹, with 52% of its kinetic energy on Se, 21% on Cr and 18% on O (11% on O2); and the lowest mode of the waves that double the cell, at q = (0, 1/2, 0), is 59 cm⁻¹, moving the atoms mostly along a, with 37% of its kinetic energy on Se, 30% on Cr, 22% on O (11% on O2) and 11% on F. A mode can be low because its atoms are heavy, so these shares needn't show which atom is held most loosely.", "A separate calculation of its harmonic spectrum, by frozen waves, found no imaginary mode at its own wavevectors."]}, "run_times": {"this_property": ["Drawing of randomly displaced supercells: 3 s on 4 vCPUs (Intel Xeon).", "r²SCAN+U single point, 74 runs (spin-polarised): from 9 s (72 atoms, 4 k-points) to 2.5 min (120 atoms, 9 k-points) on 16 vCPUs, summing to 36 min.", "PBEsol+U single point, 2 runs (24 atoms, spin-polarised): 6 s (36 k-points) and 22 s (144 k-points) on 16 vCPUs (AMD EPYC).", "PBEsol+U relaxation (24 atoms, 36 k-points, spin-polarised, 7 steps): 17 s on 16 vCPUs (AMD EPYC).", "PBEsol+U single point with band energies, 3 runs (24 atoms, 144 k-points, spin-polarised): from 27 s (bands at 15 k-points) to 56 s (bands at 53 k-points) on 16 vCPUs, summing to 1.9 min.", "PBEsol+U DFPT permittivity and Born charges with their ground state (24 atoms, 60 k-points, further k-points of its own for the field's response, spin-polarised): 2.4 min on 16 vCPUs (Intel Xeon).", "phono3py and FourPhonon, phonon Boltzmann transport with three-phonon scattering and randomly sampled four-phonon processes, after a fit of force constants to given forces (12 atoms, 637 three-phonon q-points): 9.7 min on 16 vCPUs (Intel Xeon).", "Together these used 13 vCPU-hours."]}}